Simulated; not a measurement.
{"material": "amorphous As₄₀In₉Se₅₁", "nominal_atomic_percent": {"As": 40.0, "In": 9.0, "Se": 51.0}, "how_its_cells_were_made": "A learned potential (a NEP) cooled 6 melts of about 100 atoms (starting temperature 1200 K) at 0.7 K/ps, under 0.3 GPa, and another, PET-MAD, annealed them. VASP, in r²SCAN+rVV10 without spin, then relaxed each glass's atoms and volume at 0 K. The melts were cooled under a load, which was chosen to bring six trial glasses near their measured densities. So fast a quench leaves more disorder than a real glass has, and the composition may really crystallise or unmix.", "cell": "Number 5 of 6. One cell's values scatter about the glass's.", "atoms_in_the_cell": {"As": 39, "In": 9, "Se": 50}, "structure": {"method": "A learned potential's quench, last relaxed in r²SCAN+rVV10 by our DFT code.", "cubic_cell_side_angstrom": 13.991, "positions_angstrom": {"As": [[1.11, 0.35, 9.15], [5.81, 9.79, 11.7], [0.29, 6.77, 4.12], [8.44, 12.08, 5.13], [0.98, 10.32, 4.37], [10.85, 8.99, 0.82], [10.89, 1.92, 10.51], [9.96, 10.42, 7.99], [0.95, 9.8, 9.01], [5.45, 7.09, 6.75], [13.44, 4.15, 11.42], [2.43, 5.71, 4.95], [4.93, 12.1, 11.9], [3.55, 11.74, 13.92], [10.26, 5.37, 8.71], [3.12, 2.38, 3.49], [13.92, 2.0, 0.63], [3.57, 2.69, 5.94], [13.56, 5.08, 2.42], [1.17, 12.05, 6.14], [1.1, 2.48, 12.37], [7.67, 10.99, 10.48], [8.08, 4.41, 9.4], [8.86, 8.78, 13.3], [11.63, 6.71, 0.15], [8.86, 5.82, 5.07], [1.29, 4.48, 8.25], [8.86, 13.44, 3.06], [2.15, 8.66, 12.78], [11.04, 3.52, 7.19], [4.32, 1.19, 11.06], [6.83, 10.28, 1.96], [6.1, 6.97, 13.71], [13.89, 7.79, 12.01], [9.04, 6.95, 7.28], [13.75, 6.46, 7.91], [13.4, 11.07, 7.55], [7.49, 9.8, 8.33], [10.82, 2.95, 2.67]], "In": [[4.85, 6.57, 10.36], [10.52, 0.15, 0.08], [5.47, 0.9, 0.58], [0.17, 10.23, 1.16], [5.93, 7.05, 3.19], [4.96, 13.17, 8.23], [13.03, 12.98, 3.11], [5.6, 13.75, 4.39], [7.7, 1.1, 12.05]], "Se": [[3.58, 0.25, 6.09], [1.19, 3.07, 6.26], [13.38, 3.25, 9.16], [7.48, 6.49, 10.41], [0.24, 0.47, 11.41], [7.85, 8.8, 3.55], [13.9, 13.9, 5.37], [6.44, 5.35, 5.32], [10.82, 0.68, 3.79], [9.28, 3.53, 5.49], [12.75, 5.99, 5.79], [12.95, 3.13, 3.75], [5.83, 11.02, 7.09], [10.06, 13.8, 11.41], [4.09, 6.02, 12.81], [3.87, 7.77, 4.88], [10.67, 8.55, 6.59], [5.08, 11.52, 3.19], [1.12, 5.86, 11.1], [13.2, 13.66, 0.49], [1.44, 7.96, 1.03], [9.99, 11.99, 1.54], [12.67, 10.35, 3.58], [11.31, 6.02, 2.48], [2.76, 12.59, 9.53], [7.59, 0.2, 5.93], [8.39, 1.67, 0.63], [5.51, 2.06, 3.0], [5.53, 2.68, 12.61], [9.11, 3.42, 11.41], [9.53, 6.48, 12.99], [6.5, 5.3, 1.39], [11.68, 2.8, 0.26], [6.28, 1.0, 9.59], [1.66, 11.86, 2.65], [2.98, 0.05, 0.32], [4.33, 5.42, 8.04], [5.0, 8.75, 1.18], [1.53, 11.06, 12.72], [4.32, 9.1, 9.97], [9.63, 9.76, 11.23], [3.08, 2.71, 9.79], [2.89, 4.69, 2.81], [1.43, 8.04, 7.32], [10.02, 1.56, 8.33], [6.75, 12.83, 13.36], [12.23, 10.36, 13.44], [13.07, 12.86, 9.07], [13.02, 8.94, 10.1], [10.45, 12.15, 6.39]]}}, "density": {"method": "The volume that VASP's r²SCAN+rVV10 gave after the learned potential's quench.", "known_error": "It was about 4% under the measured density in 32 chalcogenide glasses and films.", "g_per_cm3": 4.79}, "thermal_conductivity": {"method": "Calculated by the harmonic theory of Allen and Feldman, in r²SCAN+rVV10 without spin, by our plane-wave PAW DFT code. That relaxed the cell's atoms again at its volume, to 0.003 eV/Å, and found its force constants by perturbation theory, at 300 eV and Γ. They were interpolated to 4×4×4 wavevectors, with the long-ranged forces of the Born charges. A mode's diffusivity sums its couplings to the others by the heat flux, and we gave that sum's delta function a Gaussian's standard deviation of 0.4 meV, which is four spacings of the lower half of the modes. The modes have Bose–Einstein statistics, and the structure is frozen at every temperature. Anharmonicity, the long free paths of sound waves, any electrons' heat and a film's interfaces are left out.", "known_error": "It usually reads low, and it failed its check on changes. For about 35 chalcogenide glasses and films at room temperature, it gave a median of about 0.75 of the measured value, and 0.6 to 1.15 for eight in ten. Most bulk selenides read about 0.7, as did Ge₂Sb₂Te₅, the best-measured film, while one laboratory's films and two Te-rich glasses mostly read high. It followed the changes among bulk Ge–Ga–Se glasses, but among like tellurides it did worse than assuming none. Other temperatures are unchecked, and many such glasses soften or crystallise below 600 K.", "at_300_k_w_per_m_k": 0.179, "along_x_y_and_z_at_300_k_w_per_m_k": [0.166, 0.175, 0.196], "by_temperature_w_per_m_k": {"100 K": 0.16, "150 K": 0.171, "200 K": 0.176, "250 K": 0.178, "300 K": 0.179, "400 K": 0.181, "500 K": 0.181, "600 K": 0.182}}, "dielectric_response": {"method": "Perturbation theory in r²SCAN+rVV10 by our DFT code, on one shifted k-point, with the ions' part from the harmonic modes at Γ. One soft mode can dominate that part in a cell.", "known_error": "These weren't checked against measurements, and defect levels in a quenched cell's gap can inflate them. In 99 chalcogenide cells the electronic constant was a median 6% above that of a method in VASP, and the static one 9%.", "electronic_dielectric_constant": 9.37, "static_dielectric_constant": 15.6, "mean_born_charges_e": {"As": 1.22, "In": 3.14, "Se": -1.52}}, "run_times": ["r²SCAN+rVV10 relaxation, perturbation theory with a field and Allen–Feldman sums in our DFT code (98 atoms): 1,170 s on 16 vCPUs (AMD EPYC)."]}